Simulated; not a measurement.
{"formula": "Ag2As2Se5", "space_group": "C2/m", "property": "lattice thermal conductivity", "of": {"temperature_K": 600}, "method": {"name": "the phonons' Boltzmann equation with three-phonon, four-phonon and isotope scattering but none by electrons, and wave-like tunnelling between branches, on forces from r²SCAN+rVV10", "program": "The DFT code, phono3py 4.13 and FourPhonon 1.3, with our own scripts for the force constants", "known_error": "In our tests near 300 K, some in PBEsol, crystals that were too anharmonic for this method or had imaginary modes came out at 0.3 to 4 times the measured value."}, "notes": ["The crystal is taken as perfectly ordered, and any mixing of its elements on one kind of site, as in a solid solution, would usually lower the conductivity, and greatly if their masses differ widely.", "An element's sites are numbered in the order in which the structure lists them.", "The supercells' electrons are smeared by 0.2 eV, which weakens any anomaly that comes from the Fermi surface.", "Wavevectors q are in the reciprocal axes of the conventional cell."], "caution": "Some of these results are doubtful; see the notes after them.", "values": {"conductivity_W_per_m_K": null}, "structure": {"cell": {"a": 19.225, "b": 3.589, "c": 6.806, "beta": 102.89}, "sites": [["Ag", "4i", 0.4047, 0, 0.0417], ["As", "4i", 0.1025, 0, 0.5066], ["Se", "2a", 0, 0, 0], ["Se", "4i", 0.1745, 0, 0.8437], ["Se", "4i", 0.3319, 0, 0.6194]], "relaxed_in": "r²SCAN+rVV10", "starting_structure": "a calculated one from the Alexandria database"}, "ground_state": {"method": "r²SCAN+rVV10", "program": "dft", "energy_above_hull_meV_per_atom": 96, "magnetic_order": "none"}, "notes_on_the_results": {"notes": ["The conductivity isn't settled, since in displacements as large as thermal motion's at 600 K the cubic forces are 30.2% of the harmonic ones, and we trust force constants of the lattice at rest only up to 30%. The fitted force constants give no imaginary phonon.", "Its phonons' widths are on average 14.2% of their frequencies, where we trust this perturbation theory only up to 8%. Without four-phonon scattering, whose calculated rates are unsure once they are so high, the mean width would be 8.3%. Much of the heat would pass by tunnelling between modes, which this method overestimates in a crystal of weakly bound layers, chains or molecules. The solution itself came to 0.55 W/(m K), as a mean over directions. That and the figures below may be far off, and count as no values. In our tests, crystals that were too anharmonic mostly came out at 0.4 to 0.9 times their measured conductivities, but CuI at 4 times. The force constants were fitted to the forces in 158 randomly displaced supercells, without the long-range forces of Born charges, which need a gap.", "By direction, the solution came to 0.34 W/(m K) along a, 0.92 along b and 0.44 along c, and its principal values are 0.23, 0.50 and 0.92. The lowest lies 27° from the normal to b and c. The lowest isn't settled, since much of it is tunnelling between modes, which this method overestimates across weakly bound layers or chains.", "In r²SCAN+rVV10 the crystal has no gap, or one of under 0.1 eV. Heat that electrons carry, which is most of a good metal's, is left out, and so is their scattering of phonons. In our test, InAs, InSb and black phosphorus, whose calculated gaps are under 0.1 eV, came within 13% of their measured conductivities. Cu, TiC and θ-TaN came within 15% of the lattice's part in published calculations that have that scattering, but W was 4 times as high. Al was about 2 to 3.5 times as high as published even without it. TiN, HfN, TaC and NbC, which were checked for their high values, were 4 to 9 times as high as published lattice parts.", "The heat capacity is 1.61 MJ/(m³ K). In displacements as large as classical thermal motion's, the cubic forces are 30% of the harmonic ones. The strongest bonds set that figure, which says little of a loosely held atom. Over all the modes, most of which carry little heat, the phonons' widths are on average 14.2% of their frequencies, and would be 8.3% without four-phonon scattering. Four-phonon collisions make 26% of the scattering of those that carry the heat.", "Half of the heat is carried by phonons below 30 cm⁻¹, and nine tenths below 135, in a spectrum that reaches 278 and whose widest gap runs from 209 to 229. Half is carried by free paths of over 3.1 nm, in modes that hold 1.9% of the heat capacity. Half is carried by phonons that are faster than 1.4 km/s, and half by those that live longer than 2.5 ps. These medians follow whichever modes still carry the heat, so more scattering can raise them.", "By frequency, in steps of 50 cm⁻¹ from zero, the shares of the heat are 64, 20, 7, 2, 1 and 6%. By branch, counted from the lowest at each wavevector, the first 6 carry 17, 24, 16, 6, 3 and 2%, and the other 21 together 33%.", "These are the 8 modes with the largest shares of the heat on this mesh of 1,026 wavevectors, each with its number of equivalent wavevectors, its frequency, speed and lifetime, and their joint share: branch 2 at q = (0, 0, 1/9), ×2, 9 cm⁻¹, 1.7 km/s, 66 ps, 3.9%; branch 2 at q = (0, 1/19, 0), ×2, 9 cm⁻¹, 1.9 km/s, 33 ps, 2.1%; branch 3 at q = (1/3, 0, 0), ×2, 13 cm⁻¹, 2.2 km/s, 18 ps, 1.9%; branch 3 at q = (0, 1/19, 0), ×2, 18 cm⁻¹, 3.4 km/s, 8.0 ps, 1.5%; branch 1 at q = (1/3, 0, 0), ×2, 7 cm⁻¹, 1.5 km/s, 28 ps, 1.4%; branch 3 at q = (0, 1/19, 1/9), ×4, 23 cm⁻¹, 3.0 km/s, 4.8 ps, 1.4%; branch 3 at q = (0, 0, 1/9), ×2, 17 cm⁻¹, 2.8 km/s, 7.9 ps, 1.2%; branch 2 at q = (1/3, 0, −1/9), ×2, 13 cm⁻¹, 1.8 km/s, 18 ps, 1.2%. The modes nearest Γ also stand for the longer waves that the mesh misses, so their shares, and those of the lowest frequencies, depend on the mesh. The four-phonon rates are sampled at random, so the lifetime and share of a mode that is scattered mostly that way can be far off.", "It would be 27% higher without four-phonon scattering, the same with one isotope of each element, and 1% lower by relaxation times, which treat every collision as resisting the flow. Tunnelling between modes gives 39% of it, or 0.22 W/(m K), which is left out of the shares of the heat above. Our own correction for the longest sound waves, which phono3py's mesh samples poorly, gives 7% of the conductivity. In grains of 100 nm, whose walls scatter every phonon, it is 0.51 W/(m K), or 93% as much. That includes 0.22 W/(m K) of tunnelling, which was calculated again with the walls' scattering added to the modes' widths. Of the heat in those grains, tunnelling aside, half is carried below 36 cm⁻¹ and nine tenths below 146, and the lowest three branches carry 51%. Tunnelling isn't calculated again for the mean values without four-phonon scattering and with one isotope of each element, but is held at 0.22 W/(m K).", "By the fitted force constants, the lowest optical mode at Γ is 27 cm⁻¹, moving the atoms mostly along c, with 41% of its kinetic energy on Se (21% on Se3 and 20% on Se2), 32% on Ag and 27% on As; and the lowest mode of the waves that double the cell, at q = (0, 0, 1/2), is 17 cm⁻¹, moving the atoms mostly along a, with 55% of its kinetic energy on Se (29% on Se2 and 24% on Se1) and 40% on Ag. Under 40 cm⁻¹ the fit can be off by tens of cm⁻¹, and can hide a weak instability. A mode can be low because its atoms are heavy, so these shares needn't show which atom is held most loosely.", "At 600 K its phonons are strongly damped. Heat then also shifts their frequencies, which is left out, and can change the value by a third or more.", "Its harmonic spectrum, by frozen waves, leaves it unsettled whether any mode is imaginary."]}, "run_times": {"this_property": ["Drawing of randomly displaced supercells: 1 s on 4 vCPUs (AMD EPYC).", "r²SCAN+rVV10 single point, 162 runs: from 17 s (27 atoms, 28 k-points) to 2.2 min (45 atoms, 40 k-points) on 16 vCPUs (Intel Xeon), summing to 1.8 h.", "phono3py and FourPhonon, phonon Boltzmann transport with three-phonon scattering and randomly sampled four-phonon processes, after a fit of force constants to given forces (9 atoms, 1,026 three-phonon q-points): 5.8 min on 16 vCPUs (AMD EPYC).", "Together these used 30 vCPU-hours."]}}